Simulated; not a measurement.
{"formula": "Rb2Li5B7O14", "space_group": "Ama2", "property": "electric field gradients and quadrupole couplings", "method": {"name": "r²SCAN", "program": "dft", "known_error": "In our tests on 74 crystals, 83 quadrupole couplings of various elements lay typically 10% from the measured ones, and within 25% four times in five, though small ones can be far off."}, "notes": ["The gradients are for atoms at rest. Vzz is the tensor's principal value of largest size. A coupling is the size of eQVzz/h, for the isotope's tabulated quadrupole moment Q (Stone, IAEA, INDC(NDS)-0833, 2021). A site's number counts its element's sites in the structure's order.", "The remaining notes are on the crystal's structure and ground state.", "The gap in r²SCAN is typically 20 to 30% too narrow, by our tests."], "caution": "Some of these results are doubtful; see the notes after them.", "values": {"sites": {"Rb": {"Vzz_1e21_V_per_m2": 3.3, "asymmetry": 0.21, "isotope": "87Rb", "quadrupole_coupling_size_MHz": 10.6, "highest_NQR_line_MHz": 5.36}, "Li1": {"Vzz_1e21_V_per_m2": -0.125, "asymmetry": 0.01, "isotope": "7Li", "quadrupole_coupling_size_MHz": 0.12, "highest_NQR_line_MHz": 0.06}, "Li2": {"Vzz_1e21_V_per_m2": 0.109, "asymmetry": 0.45, "isotope": "7Li", "quadrupole_coupling_size_MHz": 0.105, "highest_NQR_line_MHz": 0.054}, "Li3": {"Vzz_1e21_V_per_m2": 0.178, "asymmetry": 0.48, "isotope": "7Li", "quadrupole_coupling_size_MHz": 0.173, "highest_NQR_line_MHz": 0.09}, "B1": {"Vzz_1e21_V_per_m2": 2.46, "asymmetry": 0.47, "Vzz_axis": "along c", "isotope": "11B", "quadrupole_coupling_size_MHz": 2.41, "highest_NQR_line_MHz": 1.25}, "B2": {"Vzz_1e21_V_per_m2": 2.45, "asymmetry": 0.67, "Vzz_axis": "at 90° to its shortest bond (to O)", "isotope": "11B", "quadrupole_coupling_size_MHz": 2.41, "highest_NQR_line_MHz": 1.29}, "B3": {"Vzz_1e21_V_per_m2": 2.69, "asymmetry": 0.26, "Vzz_axis": "at 89° to its shortest bond (to O)", "isotope": "11B", "quadrupole_coupling_size_MHz": 2.64, "highest_NQR_line_MHz": 1.34}, "B4": {"Vzz_1e21_V_per_m2": 0.31, "asymmetry": 0.96, "Vzz_axis": "at 88° to its shortest bond (to O)", "isotope": "11B", "quadrupole_coupling_size_MHz": 0.303, "highest_NQR_line_MHz": 0.173}, "O1": {"Vzz_1e21_V_per_m2": -6.76, "asymmetry": 0.33, "isotope": "17O", "quadrupole_coupling_size_MHz": 4.19, "highest_NQR_line_MHz": 1.23}, "O2": {"Vzz_1e21_V_per_m2": 9.24, "asymmetry": 0.83, "isotope": "17O", "quadrupole_coupling_size_MHz": 5.72, "highest_NQR_line_MHz": 1.56}, "O3": {"Vzz_1e21_V_per_m2": 9.3, "asymmetry": 0.53, "isotope": "17O", "quadrupole_coupling_size_MHz": 5.76, "highest_NQR_line_MHz": 1.65}, "O4": {"Vzz_1e21_V_per_m2": -7.0, "asymmetry": 0.29, "isotope": "17O", "quadrupole_coupling_size_MHz": 4.33, "highest_NQR_line_MHz": 1.28}, "O5": {"Vzz_1e21_V_per_m2": -6.55, "asymmetry": 0.61, "isotope": "17O", "quadrupole_coupling_size_MHz": 4.05, "highest_NQR_line_MHz": 1.14}, "O6": {"Vzz_1e21_V_per_m2": 9.04, "asymmetry": 0.74, "isotope": "17O", "quadrupole_coupling_size_MHz": 5.6, "highest_NQR_line_MHz": 1.55}, "O7": {"Vzz_1e21_V_per_m2": 8.53, "asymmetry": 0.37, "isotope": "17O", "quadrupole_coupling_size_MHz": 5.28, "highest_NQR_line_MHz": 1.55}, "O8": {"Vzz_1e21_V_per_m2": 7.95, "asymmetry": 0.08, "isotope": "17O", "quadrupole_coupling_size_MHz": 4.92, "highest_NQR_line_MHz": 1.47}}}, "structure": {"cell": {"a": 20.637, "b": 13.455, "c": 4.399}, "sites": [["Rb", "8c", 0.1551, 0.1939, 0], ["Li", "4b", 0.25, 0.3364, 0.5039], ["Li", "8c", 0.0113, 0.084, 0.9859], ["Li", "8c", 0.0629, 0.4842, 0.9825], ["B", "4b", 0.25, 0.098, 0.4981], ["B", "8c", 0.0066, 0.1996, 0.5084], ["B", "8c", 0.1262, 0.4308, 0.5104], ["B", "8c", 0.1895, 0.4363, 0.0066], ["O", "4b", 0.25, 0.1974, 0.4957], ["O", "4b", 0.25, 0.3914, 0.9079], ["O", "8c", 0.0078, 0.2181, 0.8258], ["O", "8c", 0.0186, 0.1091, 0.4115], ["O", "8c", 0.072, 0.4784, 0.4198], ["O", "8c", 0.1334, 0.4049, 0.8172], ["O", "8c", 0.1758, 0.4013, 0.321], ["O", "8c", 0.1919, 0.0457, 0.4987]], "relaxed_in": "r²SCAN", "starting_structure": "a measured one from the Crystallography Open Database"}, "ground_state": {"method": "r²SCAN", "program": "dft", "energy_above_hull_meV_per_atom": 0, "magnetic_order": "none"}, "notes_on_the_results": {"notes": ["By Löwdin's projections, B1's p orbital along the axis of Vzz holds 0.60 electrons, and the two across it 0.64 each on average; B2's p orbital along the axis of Vzz holds 0.55 electrons, and the two across it 0.63 each on average; B3's p orbital along the axis of Vzz holds 0.54 electrons, and the two across it 0.64 each on average. These counts move charge from anions to cations, so they compare only between sites with like neighbours, and to about 0.03 electron. In our tests an imbalance of under 0.2 electron followed the gradient poorly.", "Where the asymmetry is near 1, Vzz's sign and axis say little."]}, "run_times": {"this_property": ["r²SCAN single point with electric field gradients (56 atoms, 96 k-points): 33 s on 16 vCPUs (AMD EPYC).", "r²SCAN single point (56 atoms, 96 k-points): 49 s on 16 vCPUs (AMD EPYC).", "Together these used 22 vCPU-minutes."]}}